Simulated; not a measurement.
{"formula": "Mg3Pt12Bi", "space_group": "P4/mmm", "property": "plasma frequency and Fermi velocity", "method": {"name": "r²SCAN", "program": "The DFT code and BoltzTraP2 26.3.1", "known_error": "In our tests on 28 metals, its plasma frequencies missed the measured ones by 13% in the median and were mostly too high, most of all in the magnets Fe and FeSn, at 1.7 and 2.6 times the measured."}, "notes": ["BoltzTraP2 interpolated the bands from 1356 irreducible k-points. The sums over the Fermi surface are at 300 K, without spin–orbit coupling. The plasma frequency is Drude's, unscreened. All electrons are taken to have one mean free path λ, which isn't calculated. Correlations that make electrons heavier are left out."], "values": {"plasma_frequency_eV": 3.98, "rms_fermi_velocity_1e5_m_per_s": 3.61, "resistivity_times_mean_free_path_1e-16_ohm_m2": 12.5, "lowest_plasma_frequency_eV": 2.91, "highest_plasma_frequency_eV": 4.42, "resistivity_times_mean_free_path_along_best_axis_1e-16_ohm_m2": 10.3, "resistivity_times_mean_free_path_along_worst_axis_1e-16_ohm_m2": 21.4}, "structure": {"cell": {"a": 3.963, "c": 16.047}, "sites": [["Mg", "1a", 0, 0, 0], ["Mg", "2g", 0, 0, 0.2408], ["Pt", "1c", 0.5, 0.5, 0], ["Pt", "1d", 0.5, 0.5, 0.5], ["Pt", "2h", 0.5, 0.5, 0.2427], ["Pt", "4i", 0, 0.5, 0.121], ["Pt", "4i", 0, 0.5, 0.3627], ["Bi", "1b", 0, 0, 0.5]], "relaxed_in": "r²SCAN", "starting_structure": "a calculated one from the Alexandria database"}, "ground_state": {"method": "r²SCAN", "program": "dft", "energy_above_hull_meV_per_atom": 24, "magnetic_order": "none"}, "notes_on_the_results": {"notes": ["The plasma frequency is 4.42 eV in the ab plane and 2.91 along c, with a root mean square of 3.98. On their own k-mesh, these sums have 0.73 states per eV and atom at the Fermi level.", "The resistivity times λ is 10.3 × 10⁻¹⁶ Ω m² in the ab plane and 21.4 along c, with a harmonic mean of 12.5."]}, "run_times": {"this_property": ["r²SCAN single point with band energies, 10 runs (16 atoms, 196 k-points): from 10 s (bands at 44 k-points) to 77 s (bands at 320 k-points) on 16 vCPUs, summing to 6.1 min.", "BoltzTraP2, band interpolation and Boltzmann transport, 5 runs (16 atoms): from 3 s (12 bands, 44 irreducible k-points) to 15 s (12 bands, 1,356 irreducible k-points) on 4 vCPUs (Intel Xeon), summing to 34 s.", "Together these used 1.7 vCPU-hours."]}}